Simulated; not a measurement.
{"formula": "HfTa5Mo4", "space_group": "P4/mmm", "property": "optical response and colour of a metal", "method": {"name": "r²SCAN", "program": "dft", "known_error": "In our tests on 21 metals, its reflectance near 633 nm missed the measured one by 4 percentage points in the median, but by 19 to 28 in copper, TiN and AuAl₂, and in an earlier test by 38 in VN."}, "notes": ["The spectrum is that of independent particles, without local fields or spin–orbit coupling. The free electrons' damping isn't calculated, but taken as 0.1 eV. The transitions between bands are smeared by 0.1 eV, and their lifetimes, which would smooth peaks and dips, are left out.", "A reflectance is a flat surface's at normal incidence, and the colour is that of its mirror reflection in daylight. They and ε are means over polarisations. The film is free-standing and has that mean ε, and the sunlight is AM1.5G. The sphere is far smaller than the wavelength, and a value for a range is a mean over photon energy.", "The lowest plasmon is taken as the first energy at which ε₁ rises through zero with an ε₂ under 2, or under 5 if that zero is sharp. The strongest peak of energy loss can lie far higher. Over 8 eV ε₁ often grazes zero, so the plasmon can be many eV wide, and another zero could have counted. Its energy hasn't been tested against measurement."], "values": {"unscreened_plasma_energy_of_free_electrons_eV": 5.73, "least_unscreened_plasma_energy_over_polarisations_eV": 3.96, "polarisation_of_plasmon_and_onset": "across c", "lowest_plasmon_eV": 14.52, "interband_onset_eV": null, "reflectance_percent": {"450 nm": 51, "550 nm": 52, "633 nm": 53, "650 nm": 53}, "permittivity_at_633_nm": {"ε1": 0.31, "ε2": 19}, "interband_ε2": {"0.5 eV": 103, "0.75 eV": 77, "1 eV": 44, "1.25 eV": 24, "1.5 eV": 19, "2 eV": 19, "3 eV": 18, "5 eV": 17}, "colour_CIELAB": {"L*": 78, "a*": 0, "b*": 2, "C*": 2}, "sunlight_absorbed_by_an_opaque_piece_percent": 35, "daylight_through_a_10_nm_film_percent": 23, "width_of_hyperbolic_range_eV": 0.0, "absorption_of_a_small_sphere_in_water_um2_per_um3": {"400 to 700 nm": 13, "700 to 1350 nm": 4.8}, "mean_interband_ε2_from_800_to_2500_nm": 49}, "structure": {"cell": {"a": 3.237, "c": 16.526}, "sites": [["Hf", "1a", 0, 0, 0], ["Ta", "1d", 0.5, 0.5, 0.5], ["Ta", "2h", 0.5, 0.5, 0.1174], ["Ta", "2h", 0.5, 0.5, 0.3068], ["Mo", "2g", 0, 0, 0.2078], ["Mo", "2g", 0, 0, 0.4034]], "relaxed_in": "r²SCAN", "starting_structure": "a calculated one from the Alexandria database"}, "ground_state": {"method": "r²SCAN", "program": "dft", "energy_above_hull_meV_per_atom": 41, "magnetic_order": "none"}, "notes_on_the_results": {"notes": ["The free electrons' plasma energy is 5.73 eV (6.4 across c and 4.0 along c). The plasmon is given for light polarised across c, where the crystal conducts best. That polarisation's ε₁ first rises through zero at 1.90 eV, but with an ε₂ of 18 that is too damped to count as a plasmon. The lowest zero that is sharp, or has little loss, is the plasmon at 14.52 eV.", "For light polarised across c, the ε₂ of the transitions between bands is already over 1 at 0.3 eV, the lowest energy that is looked at, so no onset is given. A clear window, in which it stays under 1 just above the plasmon, is looked for only where the plasmon lies under 5 eV.", "At 633 nm, by axis, ε is 0.83 + 19i across c and −0.74 + 19i along c.", "The absorption of a small sphere of it in water has no strong, clear peak between 0.5 and 5 eV, but rises to 32 μm² per μm³ by 5 eV. The sphere's plasmon needs ε₁ near −3.5 and a small ε₂.", "From 1.91 eV to 2.17 eV, ε₁ is negative for one polarisation and positive for another, and that is the widest of several such stretches. But to count as hyperbolic it has to be larger in size than ε₂ in both, and no such range is 0.05 eV wide. Within that stretch it comes nearest at 1.96 eV, where ε is 0.85 + 19i across c and −0.73 + 19i along c."]}, "run_times": {"this_property": ["r²SCAN single point with independent-particle optics (10 atoms, 507 k-points, 178 bands, k·p interpolation between the k-points): 2.2 min on 4 vCPUs (AMD EPYC)."]}}